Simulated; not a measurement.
{"formula": "SrV2O5", "space_group": "Pmmn", "property": "infrared spectrum", "method": {"name": "r²SCAN+U (U = 1 eV on V), from the harmonic vibrations at Γ and the Born charges, with those charges from Berry phases, and with the electronic permittivity in HSE06", "program": "dft", "known_error": "In our tests of r²SCAN on 200 measured infrared and Raman lines of 41 crystals, half of the frequencies were within 1.6% and nine in ten within 7%, soft ones worst, but no intensity was compared with a measurement; none of those tests was on a magnet."}, "notes": ["In our tests HSE06's electronic permittivity was 5% below the measured one in MnO, and 7 to 25% below PBEsol+U's in four oxides.", "By symmetry, the optical modes are 8Ag + 3B1g + 5B2g + 8B3g, seen in Raman spectra alone; 7B1u + 7B2u + 4B3u, seen in infrared spectra alone; and 3Au, seen in neither.", "Only a few kinds of bond are examined in naming a mode's motion, so it may also stretch others.", "The lines are at their harmonic, transverse frequencies. Stability away from Γ wasn't calculated. Intensities are areas, averaged over directions and for a mole of the formula as it's written. A relative one has the largest as 100, and is null where symmetry forbids the line. Brackets give the direction of the field that is absorbed. Only the main shares of the kinetic energy are given.", "The remaining notes are on the crystal's structure and ground state.", "r²SCAN+U can choose the wrong magnetic order, or give one to a crystal that really has none.", "A U can give moments to a compound with one d electron that really has none, as it does the metal SrVO₃, and VO₂, whose ions really pair."], "caution": "Some of these results are doubtful; see the notes after them.", "values": {"infrared_active_lines": 18, "strongest_line_cm-1": 539, "its_intensity_km_per_mol": 1850, "total_intensity_km_per_mol": 6365, "highest_polar_longitudinal_frequency_cm-1": 1015, "lines": [{"frequency_cm-1": 82, "symmetry": "Ag", "relative_intensity": null, "raman_active": true, "kinetic_energy": "Sr 56%, V 25%, O 19%"}, {"frequency_cm-1": 105, "symmetry": "B3g", "relative_intensity": null, "raman_active": true, "kinetic_energy": "Sr 74%, O 20%"}, {"frequency_cm-1": 110, "symmetry": "B2g", "relative_intensity": null, "raman_active": true, "kinetic_energy": "Sr 78%, O 15%"}, {"frequency_cm-1": 120, "symmetry": "B2u (∥ b)", "relative_intensity": 0, "raman_active": false, "kinetic_energy": "V 52%, O 47%"}, {"frequency_cm-1": 130, "symmetry": "Au", "relative_intensity": null, "raman_active": false, "kinetic_energy": "V 61%, O 39%"}, {"frequency_cm-1": 151, "symmetry": "B2u (∥ b)", "relative_intensity": 4, "raman_active": false, "kinetic_energy": "Sr 64%, V 22%"}, {"frequency_cm-1": 164, "symmetry": "B1u (∥ c)", "relative_intensity": 7, "raman_active": false, "kinetic_energy": "Sr 56%, V 24%, O 20%"}, {"frequency_cm-1": 168, "symmetry": "B3u (∥ a)", "relative_intensity": 2, "raman_active": false, "kinetic_energy": "Sr 64%, V 27%"}, {"frequency_cm-1": 183, "symmetry": "B3g", "relative_intensity": null, "raman_active": true, "kinetic_energy": "V 50%, O 32%, Sr 18%"}, {"frequency_cm-1": 190, "symmetry": "Ag", "relative_intensity": null, "raman_active": true, "kinetic_energy": "Sr 42%, O 34%, V 24%"}, {"frequency_cm-1": 208, "symmetry": "B1g", "relative_intensity": null, "raman_active": true, "kinetic_energy": "O 64%, V 36%"}, {"frequency_cm-1": 211, "symmetry": "B1u (∥ c)", "relative_intensity": 2, "raman_active": false, "kinetic_energy": "O 48%, V 42%"}, {"frequency_cm-1": 222, "symmetry": "B2g", "relative_intensity": null, "raman_active": true, "kinetic_energy": "O 46%, V 35%, Sr 20%"}, {"frequency_cm-1": 237, "symmetry": "B2u (∥ b)", "relative_intensity": 3, "raman_active": false, "kinetic_energy": "O 92%"}, {"frequency_cm-1": 256, "symmetry": "B3g", "relative_intensity": null, "raman_active": true, "kinetic_energy": "O 75%, V 21%"}, {"frequency_cm-1": 260, "symmetry": "B3u (∥ a)", "relative_intensity": 1, "raman_active": false, "kinetic_energy": "O 96%"}, {"frequency_cm-1": 271, "symmetry": "Au", "relative_intensity": null, "raman_active": false, "kinetic_energy": "O 86%"}, {"frequency_cm-1": 282, "symmetry": "B1u (∥ c)", "relative_intensity": 0, "raman_active": false, "kinetic_energy": "O 88%"}, {"frequency_cm-1": 289, "symmetry": "Ag", "relative_intensity": null, "raman_active": true, "kinetic_energy": "O 83%, V 16%"}, {"frequency_cm-1": 302, "symmetry": "B2g", "relative_intensity": null, "raman_active": true, "kinetic_energy": "O 72%, V 28%"}, {"frequency_cm-1": 313, "symmetry": "Ag", "relative_intensity": null, "raman_active": true, "kinetic_energy": "O 91%"}, {"frequency_cm-1": 330, "symmetry": "B1g", "relative_intensity": null, "raman_active": true, "kinetic_energy": "V 59%, O 41%"}, {"frequency_cm-1": 330, "symmetry": "B3g", "relative_intensity": null, "raman_active": true, "kinetic_energy": "O 78%, V 20%"}, {"frequency_cm-1": 356, "symmetry": "B1u (∥ c)", "relative_intensity": 0, "raman_active": false, "kinetic_energy": "O 96%"}, {"frequency_cm-1": 357, "symmetry": "B3g", "relative_intensity": null, "raman_active": true, "kinetic_energy": "V 61%, O 39%"}, {"frequency_cm-1": 370, "symmetry": "B3u (∥ a)", "relative_intensity": 17, "raman_active": false, "kinetic_energy": "O 89%"}, {"frequency_cm-1": 377, "symmetry": "B2g", "relative_intensity": null, "raman_active": true, "kinetic_energy": "O 72%, V 26%"}, {"frequency_cm-1": 410, "symmetry": "B2u (∥ b)", "relative_intensity": 2, "raman_active": false, "kinetic_energy": "O 78%, V 22%"}, {"frequency_cm-1": 413, "symmetry": "Ag", "relative_intensity": null, "raman_active": true, "kinetic_energy": "V 54%, O 46%"}, {"frequency_cm-1": 480, "symmetry": "Ag", "relative_intensity": null, "raman_active": true, "kinetic_energy": "O 53%, V 47%", "motion": "stretches V–O"}, {"frequency_cm-1": 507, "symmetry": "B1u (∥ c)", "relative_intensity": 16, "raman_active": false, "kinetic_energy": "O 74%, V 26%"}, {"frequency_cm-1": 510, "symmetry": "Au", "relative_intensity": null, "raman_active": false, "kinetic_energy": "O 75%, V 25%", "motion": "stretches V–O"}, {"frequency_cm-1": 514, "symmetry": "B3u (∥ a)", "relative_intensity": 97, "raman_active": false, "kinetic_energy": "O 77%, V 23%", "motion": "stretches V–O"}, {"frequency_cm-1": 539, "symmetry": "B2u (∥ b)", "relative_intensity": 100, "raman_active": false, "kinetic_energy": "O 68%, V 32%", "motion": "stretches V–O"}, {"frequency_cm-1": 544, "symmetry": "B3g", "relative_intensity": null, "raman_active": true, "kinetic_energy": "O 99%", "motion": "stretches V–O"}, {"frequency_cm-1": 549, "symmetry": "Ag", "relative_intensity": null, "raman_active": true, "kinetic_energy": "O 98%", "motion": "stretches V–O"}, {"frequency_cm-1": 598, "symmetry": "B1g", "relative_intensity": null, "raman_active": true, "kinetic_energy": "O 95%", "motion": "stretches V–O"}, {"frequency_cm-1": 601, "symmetry": "B2g", "relative_intensity": null, "raman_active": true, "kinetic_energy": "O 95%", "motion": "stretches V–O"}, {"frequency_cm-1": 658, "symmetry": "B2u (∥ b)", "relative_intensity": 14, "raman_active": false, "kinetic_energy": "O 94%", "motion": "stretches V–O"}, {"frequency_cm-1": 659, "symmetry": "B1u (∥ c)", "relative_intensity": 0, "raman_active": false, "kinetic_energy": "O 69%, V 30%", "motion": "stretches V–O"}, {"frequency_cm-1": 725, "symmetry": "B3g", "relative_intensity": null, "raman_active": true, "kinetic_energy": "O 81%, V 18%", "motion": "stretches V–O"}, {"frequency_cm-1": 888, "symmetry": "B2u (∥ b)", "relative_intensity": 9, "raman_active": false, "kinetic_energy": "O 75%, V 25%", "motion": "stretches V–O"}, {"frequency_cm-1": 921, "symmetry": "B1u (∥ c)", "relative_intensity": 69, "raman_active": false, "kinetic_energy": "O 75%, V 25%", "motion": "stretches V–O"}, {"frequency_cm-1": 927, "symmetry": "B3g", "relative_intensity": null, "raman_active": true, "kinetic_energy": "O 75%, V 25%", "motion": "stretches V–O"}, {"frequency_cm-1": 946, "symmetry": "Ag", "relative_intensity": null, "raman_active": true, "kinetic_energy": "O 74%, V 25%", "motion": "stretches V–O"}]}, "structure": {"origin_choice": 2, "cell": {"a": 3.706, "b": 11.216, "c": 5.135}, "sites": [["Sr", "2a", 0.25, 0.25, 0.1325], ["V", "4e", 0.25, 0.5954, 0.3932], ["O", "2b", 0.25, 0.75, 0.5469], ["O", "4e", 0.25, 0.0738, 0.4841], ["O", "4e", 0.25, 0.617, 0.0757]], "relaxed_in": "r²SCAN+U (U = 1 eV on V)", "starting_structure": "a calculated one from the Open Quantum Materials Database"}, "ground_state": {"method": "r²SCAN+U", "program": "dft", "energy_above_hull_meV_per_atom": 0, "magnetic_order": "antiferromagnetic"}, "notes_on_the_results": {"notes": ["The second strongest line, at 514 cm⁻¹, is 97% as strong as the strongest, so a small error could make them change places.", "The Born charges, as means over directions and each element's atoms, are 2.68 for Sr, 3.63 for V and −1.99 for O. A line's dipole needn't follow from the mean Born charges, since their principal values run from −4.03 to −0.93 for O."]}, "run_times": {"this_property": ["r²SCAN+U finite-difference Γ-point phonons with their ground state (16 atoms, 72 k-points, spin-polarised): 15 min on 16 vCPUs (AMD EPYC).", "r²SCAN+U single point with Berry-phase polarisation, 19 runs (16 atoms, 144 k-points, spin-polarised): 51 s to 3.1 min each on 16 vCPUs (AMD EPYC), summing to 28 min.", "HSE06 single point (16 atoms, 24 k-points, spin-polarised): 1.8 min on 16 vCPUs (AMD EPYC).", "HSE06 DFPT permittivity and Born charges with their ground state (16 atoms, 24 k-points, spin-polarised): 8.5 min on 32 vCPUs (AMD EPYC).", "Together these used 16 vCPU-hours."]}}